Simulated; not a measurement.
{"formula": "NaRhZrO4", "space_group": "Imma", "property": "point defect", "of": {"defect": "Mg on Na's site"}, "method": {"name": "HSE06 supercell at one k-point, with the atoms held where r²SCAN left them after a search in PBEsol, and corrected for its size", "program": "VASP 6.6.1, with our DFT code for the band gap and the permittivities, and pydefect 0.10.1 for the correction"}, "notes": ["Charges from +1 to −3 were calculated, in a supercell of 84 atoms whose images lie 10.7 Å apart. There, at one mean-value k-point, away from Γ, VASP relaxed 20 defect structures with PBEsol, and then, with r²SCAN, the best at each charge that the defect held. A relaxation stops, often at its first step in the second functional, once it is predicted to gain under 4 meV more in the first or 8 meV in the second, and that gain is counted. One that runs out of steps may have up to 50 meV left. The size correction (after Kumagai and Oba) uses a static permittivity of 17 to 20 by axis.", "In such a compound of Rh, HSE06's gap may be too wide as well as too narrow, and the levels' depths err with it.", "The remaining notes are on the crystal's structure and ground state.", "In our tests on compounds of Rh, Ir, Pd, Pt or Au with oxygen or a halogen, the gap in r²SCAN was typically 30 to 50% narrower than HSE06's, which may itself be too wide."], "caution": "Some of these results are doubtful; see the notes after them.", "values": {"host_band_gap_eV": 3.08, "stable_charges": null, "transition_levels": [{"charges": "+1/0", "above_valence_band_eV": 1.93, "below_conduction_band_eV": 1.15}, {"charges": "0/-3", "above_valence_band_eV": null, "below_conduction_band_eV": null}]}, "structure": {"cell": {"a": 6.469, "b": 6.528, "c": 8.451}, "sites": [["Na", "4e", 0, 0.25, 0.6178], ["Rh", "4c", 0.25, 0.25, 0.25], ["Zr", "4a", 0, 0, 0], ["O", "8h", 0, 0.0485, 0.2469], ["O", "8i", 0.2067, 0.25, 0.0043]], "relaxed_in": "r²SCAN", "starting_structure": "a calculated one from the Alexandria database"}, "ground_state": {"method": "r²SCAN", "program": "our DFT code", "energy_above_hull_meV_per_atom": 107, "magnetic_order": "none"}, "notes_on_the_results": {"notes": ["VASP then ran HSE06 on five of the defect's structures and on the perfect cell, with the atoms held. Those are the states that were stable in r²SCAN or might become so, and the hybrid hasn't tested any other charge. The valence-band top is the perfect cell's highest level, moved by r²SCAN's step from its k-point to the true top, and the gap of 3.1 eV is HSE06's by our DFT code.", "The study in r²SCAN has these doubts. At a charge of −2, but for the move of the conduction-band bottom to HSE06's, electrons are bound hardly more deeply than in the perfect crystal, if at all, and may lie on the host. So that charge isn't counted. The closed shell at a charge of −1 came out unstable beside a stable open one, from whose structure it wasn't started. So a lower form or spin of it may have been missed, and its energy and levels aren't settled. Whether a charge more negative than −1 is stable isn't known, since that turns on an energy that this method can't give. The hybrid ran only on its structures, so a level beside a charge of −1 and −2 isn't settled here either.", "As the Fermi level rises through the gap, the defect's charge seems to go from +1 to 0, then −3. (+1/0) lies 1.93 eV above the valence-band top and 1.15 eV below the conduction-band bottom. (0/−3) isn't settled, and came out 2.14 eV above the valence-band top and 0.94 eV below the conduction-band bottom. It takes more than one electron at once (negative U), and there the charge −1 lies 0.48 eV higher and −2 lies 0.01 eV higher.", "Counting from the valence-band top, the study from r²SCAN's energies, in the same gap, has (+1/0) at 1.96 eV; (0/−2) at 2.03 eV; (−2/−3) at 2.21 eV. Not all of that study's levels are settled.", "At a charge of +1, it has 4 O at 1.98 to 2.06 Å, where Na had 4 O at 2.16 to 2.26 Å. At a charge of 0, with one unpaired electron and 80% of the atoms' spin on one Rh, it has 4 O at 1.97 to 2.03 Å, where Na had 4 O at 2.16 to 2.26 Å. At a charge of −3, with two unpaired electrons and 81% of the atoms' spin on two Rh, it has 4 O at 1.97 Å, where Na had 4 O at 2.16 to 2.26 Å, and 2 O atoms have moved 0.9 to 1.0 Å off their sites.", "Each charge's spin was chosen at a k-point that splits degenerate levels, and in PBEsol unless another came close there, so a higher one may be the true one. This Mg has its usual valence at a charge of +1, so at −3 the last electrons may be trapped on the host's atoms beside it. Only the nearest neighbours are listed, so longer bonds may be left out."], "on_the_method": {"known_error": "Twenty donors' levels were 0.13 eV from measured ones on average, but the eight deeper than 0.1 eV were 0.3 off and the worst 1.2."}}, "run_times": {"this_property": ["Our DFT code, r²SCAN single point (14 atoms, 4×4×4 k-mesh): 6 s on 4 vCPUs (Intel Xeon).", "Our DFT code, HSE06 single point with band energies (14 atoms, 4×4×4 k-mesh, bands at 4 k-points): 80 s on 16 vCPUs (Intel Xeon).", "Our DFT code, r²SCAN single point with band energies (14 atoms, 5×5×5 k-mesh, bands at 4 k-points): 10 s on 4 vCPUs (Intel Xeon).", "Our DFT code, r²SCAN DFPT Γ-point phonons, permittivity and Born charges with their ground state (14 atoms, 96 k-points, further k-points of its own for the field's response): 65 s on 16 vCPUs (Intel Xeon).", "pydefect, finite-size charge corrections, 25 runs: 2 to 3 s each on 4 vCPUs (AMD EPYC), summing to 67 s.", "Its runs, timed or not, include those on the perfect crystal, and the semilocal search for the defect's structures."]}}